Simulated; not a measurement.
{"formula": "MgIn2Al", "space_group": "P4mm", "property": "optical response and colour of a metal", "method": {"name": "r²SCAN", "program": "dft", "known_error": "In our tests on 21 metals, its reflectance near 633 nm missed the measured one by 4 percentage points in the median, but by 19 to 28 in copper, TiN and AuAl₂, and in an earlier test by 38 in VN."}, "notes": ["The spectrum is that of independent particles, without local fields or spin–orbit coupling. The free electrons' damping isn't calculated, but taken as 0.1 eV. The transitions between bands are smeared by 0.1 eV, and their lifetimes, which would smooth peaks and dips, are left out.", "A reflectance is a flat surface's at normal incidence, and the colour is that of its mirror reflection in daylight. They and ε are means over polarisations. The film is free-standing and has that mean ε, and the sunlight is AM1.5G. The sphere is far smaller than the wavelength, and a value for a range is a mean over photon energy.", "The lowest plasmon is taken as the first energy at which ε₁ rises through zero with an ε₂ under 2, or under 5 if that zero is sharp. The strongest peak of energy loss can lie far higher. Over 8 eV ε₁ often grazes zero, so the plasmon can be many eV wide, and another zero could have counted. Its energy hasn't been tested against measurement."], "values": {"unscreened_plasma_energy_of_free_electrons_eV": 8.84, "least_unscreened_plasma_energy_over_polarisations_eV": 7.57, "polarisation_of_plasmon_and_onset": "across c", "lowest_plasmon_eV": 11.9, "interband_onset_eV": null, "reflectance_percent": {"450 nm": 91, "550 nm": 91, "633 nm": 91, "650 nm": 91}, "permittivity_at_633_nm": {"ε1": -44, "ε2": 15}, "interband_ε2": {"0.5 eV": 154, "0.75 eV": 118, "1 eV": 78, "1.25 eV": 59, "1.5 eV": 33, "2 eV": 14, "3 eV": 3.9, "5 eV": 0.82}, "plasmonic_quality_−ε1/ε2_at_633_nm": 2.9, "colour_CIELAB": {"L*": 96, "a*": 0, "b*": 0, "C*": 0}, "sunlight_absorbed_by_an_opaque_piece_percent": 9, "daylight_through_a_10_nm_film_percent": 13, "width_of_hyperbolic_range_eV": 0.0, "absorption_of_a_small_sphere_in_water_um2_per_um3": {"400 to 700 nm": 3.0, "700 to 1350 nm": 0.8}, "mean_interband_ε2_from_800_to_2500_nm": 84}, "structure": {"cell": {"a": 3.209, "c": 8.656}, "sites": [["Mg", "1a", 0, 0, 0], ["In", "1a", 0, 0, 0.4597], ["In", "1b", 0.5, 0.5, 0.7458], ["Al", "1b", 0.5, 0.5, 0.2209]], "relaxed_in": "r²SCAN", "starting_structure": "a calculated one from the Alexandria database"}, "ground_state": {"method": "r²SCAN", "program": "dft", "energy_above_hull_meV_per_atom": 123, "magnetic_order": "none"}, "notes_on_the_results": {"notes": ["The free electrons' plasma energy is 8.84 eV (9.4 across c and 7.6 along c). The plasmon is given for light polarised across c, where the crystal conducts best. With the transitions between bands, the lowest plasmon lies at 11.90 eV, where that polarisation's ε₁ rises through zero and ε₂, with the free electrons' part, is 0.06.", "For light polarised across c, the ε₂ of the transitions between bands is already over 1 at 0.3 eV, the lowest energy that is looked at, so no onset is given. But it falls under 1 higher up. Counting only energies below 5 eV, it stays there longest from 4.40 eV, and that stretch lasts up to 19 eV, as far as is looked. A clear window, in which it stays under 1 just above the plasmon, is looked for only where the plasmon lies under 5 eV.", "At 633 nm, depending on the polarisation, it reflects 93% across c and 88% along c, a contrast of 5 points.", "The absorption of a small sphere of it in water has no strong, clear peak between 0.5 and 5 eV, but rises to 59 μm² per μm³ by 5 eV. The sphere's plasmon needs ε₁ near −3.5 and a small ε₂."]}, "run_times": {"this_property": ["r²SCAN single point with independent-particle optics (4 atoms, 726 k-points, 363-point k-mesh for the optics, 47 bands, k·p interpolation between the k-points): 63 s on 4 vCPUs (Intel Xeon)."]}}